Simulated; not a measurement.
{"material": "amorphous InGaZnO₄", "defect": "Cr in place of In", "method": "These results are calculated by density functional theory, in the hybrid HSE06 unless a key names another functional. The film is modelled by 6 periodic cells, with no surface, which were chosen from 8 for a low energy and a wide gap. First the learned potential PET-MAD-S 1.6 quenched them from the melt at about 60 K/ps, with springs to keep hot anions from pairing. r²SCAN then aged each by keeping whichever of over 100 local disturbances lowered it, and r²SCAN+rVV10 relaxed it to zero stress. Plain r²SCAN then relaxed its atoms once more. Each site is a random In atom of a cell. The film only relaxes about the defect, and isn't melted or annealed with it, so an impurity that was there during growth may be bonded otherwise. Our plane-wave PAW DFT code relaxed each charge at fixed volume and spin, first in r²SCAN (500 eV) from distorted starts and from the neighbouring charges' structures, and then in HSE06 (450 eV) from the best of those, at the k-point (¼, ¼, ¼), with Γ too for the band edges. Spin–orbit coupling and zero-point motion are left out. Charged cells have Kumagai and Oba's correction, and vertical levels that of Gake et al., both in our own code, with the film's dielectric constants from perturbation theory in r²SCAN, at Γ in one to three of its cells.", "known_error": "In our tests, mostly on vacancies, H and main-group guests in oxides and nitrides, a site's thermodynamic level in HSE06 moved by 0.05 eV in VASP at the same structures (root mean square), by 0.2 in a cell four times as large, and by 0.2 with 60% more starts, which moved a mean of six sites by 0.1. Most hardly moved, and a few by 1 eV or more. Those starts moved HSE06's vertical levels by 0.4 eV, and formation energies in both HSE06 and r²SCAN by 0.2, apart from two sites in Si₃N₄. Where we compared them, HSE06's gaps of such cells lay from about 1.5 eV under measured ones (SiO₂ and AlN) to about 1 over (Nb₂O₅), so whether a level near an edge is in a real film's gap isn't settled.", "check_against_measurements": "In HSE06, eleven vertical levels in amorphous oxides were 0.9 eV from measured absorption, photoemission and detrapping energies (root mean square), which misses our bar of 0.6, though an absorption also has the attraction that these leave out. The error in a change was 1.2 eV, against 2.1 for predicting none. HSE06's thermodynamic levels in two silicate glasses failed against redox potentials in melts: under 80% of pairs were in order, and changes were worse than predicting none. A melt compensates each charge and these cells don't, and the errors follow the defect's charge, by about 1 eV for each unit.", "definitions": "A level is the Fermi level at which two relaxed charges are equal in energy, whatever barrier lies between them. A vertical level keeps the atoms of its first charge, and has no attraction between electron and hole. Each method's edges are its own highest filled and lowest empty levels of the same cell with nothing added. They can be tail states, and they and the film's own traps can lie on the miscoordinated atoms that a fast quench leaves. U is the level at which a charge gains an electron less that at which it loses one. It is given only at sites where every carrier is on or beside the defect, and the spin on the Cr changes in both steps with no bond between anions made or broken, so its mean needn't be the difference of the mean levels. A carrier counts as spread if under about half of it lies in a sphere of 15 atoms' volume. So small a cell can't hold a shallow, hydrogen-like state. A state with no unpaired electron is spin-restricted. Each method has its own state of each charge, which is the lowest that it found, except that one with a spread carrier has to be 0.7 eV lower to count, and one with a carrier trapped elsewhere 0.5 eV. Charges that weren't tried can be lower, as the film itself can trap further carriers. A bond is any contact within 0.45 Å of the covalent radii's sum that no third atom bridges at over 80°. Formation energies have the Fermi level at the method's own valence edge, and exchange atoms with bcc Cr and tetragonal In. They leave out what the glass itself gained, where undoing the defect shows a gain. If the Cr held all the change, its formal valence would be the charge plus 3. An atom's spin or share is that in its Voronoi cell.", "charges_tried": ["+3", "+2", "+1", "0", "−1"], "site": "1 of 6", "place_angstrom": [1.69, 7.91, 7.05], "bonds_of_the_In_that_was_there_in_r2scan": "O at 2.16, O at 2.18, O at 2.18, O at 2.19, O at 2.19, O at 2.30 Å", "the_host_cells_atoms_by_number_of_bonds_in_r2scan": {"Ga": {"4": 6, "5": 8, "6": 1}, "In": {"5": 6, "6": 9}, "O": {"2": 1, "3": 20, "4": 38, "5": 1}, "Zn": {"4": 11, "5": 3, "6": 1}}, "structure_before_relaxing_made_from_the_r2scan_host": {"lattice_angstrom": [[10.942, -0.154, -0.306], [-0.154, 10.827, 0.158], [-0.302, 0.157, 10.75]], "positions_angstrom": {"Ga1": [3.92, 10.62, 8.98], "Ga2": [4.67, 2.75, 1.48], "Ga3": [8.18, 0.43, 5.32], "Ga4": [5.01, 9.77, 6.33], "Ga5": [0.41, 10.18, 9.8], "Ga6": [4.98, 7.7, 8.51], "Ga7": [7.88, 6.59, 10.1], "Ga8": [2.89, 10.76, 1.01], "Ga9": [5.82, 5.01, 3.67], "Ga10": [0.45, 5.38, 10.34], "Ga11": [8.26, 3.6, 6.56], "Ga12": [8.92, 6.56, 2.73], "Ga13": [6.26, 7.88, 3.9], "Ga14": [7.44, 6.81, 6.64], "Ga15": [8.37, 9.06, 1.46], "In16": [-0.2, 1.94, 5.29], "In17": [5.55, 2.37, 5.08], "In18": [5.66, 10.84, 2.97], "In19": [5.35, 5.43, 0.11], "In20": [1.86, 0.28, 6.72], "In21": [2.35, 1.67, 3.27], "In22": [3.07, 6.03, 2.58], "In23": [0.12, 4.09, 2.6], "In24": [2.75, 7.51, -0.29], "In25": [2.45, 4.02, 5.53], "In26": [0.57, 8.9, 2.4], "In27": [7.82, 9.44, 8.82], "In28": [8.68, 3.73, 10.2], "In29": [10.15, 1.23, 0.97], "O30": [9.84, 9.07, 9.24], "O31": [10.08, 5.34, 3.38], "O32": [4.79, 6.64, 4.02], "O33": [7.09, 9.92, 10.76], "O34": [3.82, 6.34, 9.24], "O35": [3.52, 3.52, 7.54], "O36": [9.29, 3.31, 8.1], "O37": [1.39, 9.42, 11.23], "O38": [9.79, 8.13, 3.26], "O39": [4.58, 4.26, 5.17], "O40": [9.6, 5.67, 9.81], "O41": [1.33, 4.12, 9.21], "O42": [6.87, 3.57, 4.03], "O43": [8.33, 0.29, 7.45], "O44": [0.33, 1.56, 7.42], "O45": [2.93, 1.9, 1.26], "O46": [1.66, 6.07, 0.93], "O47": [4.3, 7.04, 1.15], "O48": [4.81, 9.42, 4.46], "O49": [6.53, 3.07, 7.01], "O50": [3.78, 11.0, 7.17], "O51": [2.11, 4.25, 3.4], "O52": [8.77, 2.26, 5.42], "O53": [2.21, -0.34, 2.62], "O54": [9.93, 10.03, 1.48], "O55": [2.04, 1.89, 5.3], "O56": [8.43, 5.36, 6.09], "O57": [6.29, 0.52, 5.81], "O58": [7.02, 4.96, 10.36], "O59": [2.82, 0.84, 9.75], "O60": [5.72, 6.28, 7.21], "O61": [6.14, 7.41, 10.08], "O62": [4.22, 3.69, 10.53], "O63": [6.76, 8.94, 2.45], "O64": [2.45, 5.96, 6.43], "O65": [1.06, 6.87, 9.0], "O66": [7.18, 8.17, 5.47], "O67": [4.83, 4.52, 2.15], "O68": [5.95, 9.24, 7.88], "O69": [6.26, 1.79, 1.43], "O70": [7.18, 6.3, 3.23], "O71": [4.48, 1.68, 3.42], "O72": [1.47, 9.47, 5.53], "O73": [0.13, 1.08, 10.25], "O74": [8.47, 7.42, 11.72], "O75": [7.66, 0.65, 3.5], "O76": [-0.36, 7.47, 6.56], "O77": [9.75, 10.63, 5.23], "O78": [3.97, 8.96, 9.68], "O79": [1.44, 9.65, 8.36], "O80": [11.18, 1.84, 2.84], "O81": [5.44, 1.08, 9.13], "O82": [4.58, 10.18, 1.33], "O83": [0.31, 4.06, 5.92], "O84": [2.0, 7.68, 3.3], "O85": [8.15, 7.33, 8.29], "O86": [9.11, 3.06, 1.6], "O87": [3.84, 8.24, 6.88], "O88": [8.72, 1.49, -0.64], "O89": [0.32, 3.55, 0.58], "Zn90": [0.23, 3.51, 7.78], "Zn91": [1.79, 2.4, -0.31], "Zn92": [9.68, 1.3, 8.42], "Zn93": [5.19, 4.44, 7.19], "Zn94": [7.72, 2.47, 2.73], "Zn95": [6.65, 0.99, 10.67], "Zn96": [2.66, 5.19, 8.29], "Zn97": [6.65, 1.21, 7.69], "Zn98": [10.31, 8.85, 5.02], "Zn99": [5.57, 8.6, 0.63], "Zn100": [10.29, 5.62, 5.32], "Zn101": [4.0, 2.49, 9.1], "Zn102": [2.89, 9.17, 4.14], "Zn103": [4.2, 6.64, 5.83], "Zn104": [10.15, 7.34, 8.29], "Cr105": [1.69, 7.91, 7.05]}}, "gap_in_hse06_ev": 2.77, "gap_in_r2scan_ev": 1.57, "levels": [{"charges": "+3/+2", "above_valence_edge_in_hse06_ev": 0.99, "below_conduction_edge_in_hse06_ev": 1.78, "above_valence_edge_in_r2scan_ev": 0.42}, {"charges": "+2/+1", "above_valence_edge_in_hse06_ev": 1.0, "below_conduction_edge_in_hse06_ev": 1.77, "above_valence_edge_in_r2scan_ev": 0.33}, {"charges": "+1/0", "above_valence_edge_in_hse06_ev": 1.15, "below_conduction_edge_in_hse06_ev": 1.62, "above_valence_edge_in_r2scan_ev": 0.67}, {"charges": "0/−1", "above_valence_edge_in_hse06_ev": 3.44, "below_conduction_edge_in_hse06_ev": -0.67, "above_valence_edge_in_r2scan_ev": 2.87, "notes_on_hse06": ["Here it lies above the conduction edge, so charge −1 is at best metastable."]}], "vertical_levels": [{"from_charge": "+3", "to_charge": "+2", "above_valence_edge_in_hse06_ev": 2.3, "below_conduction_edge_in_hse06_ev": 0.47}, {"from_charge": "+2", "to_charge": "+3", "above_valence_edge_in_hse06_ev": -0.28, "below_conduction_edge_in_hse06_ev": 3.05, "notes_on_hse06": ["Here it lies within the valence band."]}, {"from_charge": "+1", "to_charge": "0", "above_valence_edge_in_hse06_ev": 2.43, "below_conduction_edge_in_hse06_ev": 0.34}, {"from_charge": "0", "to_charge": "+1", "above_valence_edge_in_hse06_ev": 0.04, "below_conduction_edge_in_hse06_ev": 2.73}, {"from_charge": "−1", "to_charge": "0", "above_valence_edge_in_hse06_ev": 1.53, "below_conduction_edge_in_hse06_ev": 1.24}], "u_by_charge_in_hse06_ev": {"0": 2.29}, "states_in_hse06": [{"charge": "+3", "unpaired_electrons": 2, "lowest_of_the_charges_tried_at_fermi_levels": "below 0.99 eV", "formation_energy_in_r2scan_ev": -2.19, "correction_included_in_hse06_ev": 0.88, "bonds_of_the_added_Cr": "O at 1.81, O at 1.86, O at 1.89, O at 1.92, O at 2.01, O at 2.04 Å", "new_bonds_between_anions": ["O72–O79 at 1.42 Å"], "atoms_with_most_spin": [{"atom": "Cr105", "spin": 2.02}], "other_minima": [{"uncorrected_energy_over_this_in_hse06_ev": 0.12, "unpaired_electrons": 0}, {"uncorrected_energy_over_this_in_hse06_ev": 1.31, "unpaired_electrons": 2}, {"uncorrected_energy_over_this_in_hse06_ev": 1.4, "unpaired_electrons": 0}], "unpaired_electrons_tried_in_either_method": [0, 2], "starts": {"HSE06": 6, "r²SCAN": 17}, "largest_force_ev_per_angstrom": 0.034, "relaxed_positions_of_atoms_that_moved_over_0.15_angstrom": {"Ga1": [4.07, 10.73, 9.06], "Ga5": [-0.13, 10.18, 10.68], "Ga8": [2.89, 10.59, 1.33], "Ga10": [0.33, 5.17, 10.63], "Ga13": [6.42, 7.85, 3.9], "In16": [-0.18, 1.77, 5.41], "In20": [2.1, 0.84, 7.22], "In23": [0.08, 4.03, 2.83], "In26": [0.56, 8.89, 2.88], "In28": [8.48, 3.69, 10.19], "In29": [10.22, 1.37, 1.07], "O30": [9.87, 9.22, 9.12], "O31": [10.21, 5.51, 3.35], "O36": [9.14, 3.26, 8.13], "O38": [9.58, 8.22, 3.18], "O40": [9.56, 5.5, 9.96], "O41": [1.18, 4.27, 9.23], "O45": [2.96, 1.66, 1.25], "O46": [1.67, 6.2, 0.77], "O48": [5.0, 9.38, 4.5], "O53": [2.24, -0.44, 2.9], "O54": [10.15, 9.97, 1.31], "O59": [2.77, 1.07, 9.24], "O62": [4.02, 3.7, 10.58], "O64": [2.33, 6.1, 6.39], "O65": [1.3, 7.6, 8.59], "O66": [7.56, 8.06, 5.39], "O68": [5.99, 9.14, 7.75], "O72": [1.56, 9.13, 5.5], "O73": [0.13, 1.17, 10.37], "O79": [1.25, 9.67, 6.78], "O80": [11.18, 1.76, 2.97], "O88": [8.78, 1.48, -0.49], "O89": [0.59, 3.44, 0.87], "Zn90": [0.05, 3.63, 7.82], "Zn98": [9.55, 8.64, 5.16], "Zn101": [4.12, 2.62, 9.05], "Zn102": [3.22, 8.97, 4.03], "Zn104": [10.27, 7.59, 8.11], "Cr105": [1.72, 7.81, 6.84]}}, {"charge": "+2", "unpaired_electrons": 3, "carriers": "on or beside the defect", "lowest_of_the_charges_tried_at_fermi_levels": "above 0.99 eV and below 1.00 eV", "formation_energy_in_r2scan_ev": -1.77, "correction_included_in_hse06_ev": 0.31, "bonds_of_the_added_Cr": "O at 1.94, O at 1.98, O at 1.99, O at 2.00, O at 2.03, O at 2.10 Å", "new_bonds_between_anions": ["O72–O79 at 1.44 Å"], "atoms_with_most_spin": [{"atom": "Cr105", "spin": 2.86}], "other_minima": [{"uncorrected_energy_over_this_in_hse06_ev": 0.14, "unpaired_electrons": 1}, {"uncorrected_energy_over_this_in_hse06_ev": 0.18, "unpaired_electrons": 1}, {"uncorrected_energy_over_this_in_hse06_ev": 0.56, "unpaired_electrons": 3}, {"uncorrected_energy_over_this_in_hse06_ev": 1.78, "unpaired_electrons": 1, "carriers": "some spread over the cell"}], "unpaired_electrons_tried_in_either_method": [1, 3], "starts": {"HSE06": 5, "r²SCAN": 20}, "largest_force_ev_per_angstrom": 0.041, "relaxed_positions_of_atoms_that_moved_over_0.15_angstrom": {"Ga1": [4.07, 10.72, 9.06], "Ga3": [8.13, 0.51, 5.17], "Ga5": [-0.13, 10.13, 10.74], "Ga8": [2.89, 10.59, 1.3], "Ga10": [0.37, 5.16, 10.62], "In16": [-0.18, 1.78, 5.43], "In20": [2.11, 0.82, 7.19], "In23": [0.08, 4.04, 2.83], "In26": [0.52, 8.96, 3.13], "In28": [8.51, 3.71, 10.21], "In29": [10.21, 1.36, 1.09], "O31": [10.21, 5.51, 3.38], "O35": [3.43, 3.66, 7.54], "O36": [9.15, 3.25, 8.15], "O37": [1.52, 9.5, 11.2], "O38": [9.52, 8.22, 3.24], "O40": [9.59, 5.51, 9.96], "O43": [8.31, 0.27, 7.6], "O45": [2.97, 1.67, 1.24], "O48": [5.01, 9.39, 4.49], "O50": [3.92, 11.04, 7.2], "O53": [2.25, -0.41, 2.86], "O54": [10.17, 9.95, 1.38], "O59": [2.77, 1.07, 9.22], "O65": [1.28, 7.28, 8.67], "O66": [7.51, 8.05, 5.42], "O72": [1.52, 9.2, 5.36], "O73": [0.11, 1.12, 10.4], "O75": [7.75, 0.67, 3.34], "O77": [9.62, 10.54, 5.22], "O79": [1.19, 9.74, 6.65], "O80": [11.17, 1.76, 2.98], "O88": [8.78, 1.5, -0.46], "O89": [0.56, 3.42, 0.87], "Zn90": [0.07, 3.62, 7.83], "Zn96": [2.48, 5.36, 8.28], "Zn98": [9.47, 8.64, 5.25], "Zn101": [4.1, 2.63, 9.03], "Zn102": [3.21, 8.99, 4.05], "Zn104": [10.3, 7.46, 8.22], "Cr105": [1.65, 7.86, 6.81]}}, {"charge": "+1", "unpaired_electrons": 2, "carriers": "on or beside the defect", "lowest_of_the_charges_tried_at_fermi_levels": "above 1.00 eV and below 1.15 eV", "formation_energy_in_r2scan_ev": -1.44, "correction_included_in_hse06_ev": 0.07, "bonds_of_the_added_Cr": "O at 1.81, O at 1.89, O at 1.97, O at 2.01, O at 2.04, O at 2.13 Å", "atoms_with_most_spin": [{"atom": "Cr105", "spin": 2.05}], "other_minima": [{"uncorrected_energy_over_this_in_hse06_ev": 0.09, "unpaired_electrons": 2}, {"uncorrected_energy_over_this_in_hse06_ev": 0.92, "unpaired_electrons": 4, "carriers": "some trapped elsewhere in the film"}, {"uncorrected_energy_over_this_in_hse06_ev": 2.1, "unpaired_electrons": 2, "carriers": "some away from the defect"}], "unpaired_electrons_tried_in_either_method": [0, 2, 4], "starts": {"HSE06": 4, "r²SCAN": 17}, "largest_force_ev_per_angstrom": 0.015, "relaxed_positions_of_atoms_that_moved_over_0.15_angstrom": {"Ga10": [0.36, 5.18, 10.53], "Ga13": [6.41, 7.86, 3.9], "In23": [0.07, 4.0, 2.74], "In28": [8.53, 3.68, 10.2], "O35": [3.43, 3.71, 7.54], "O40": [9.57, 5.51, 9.92], "O46": [1.68, 6.13, 0.75], "O64": [2.31, 6.26, 6.31], "O65": [1.25, 7.11, 8.64], "O66": [7.58, 8.09, 5.35], "O68": [6.02, 9.15, 7.74], "O72": [1.68, 9.26, 5.68], "O76": [-0.21, 7.57, 6.49], "O87": [3.72, 8.27, 6.98], "O89": [0.46, 3.42, 0.76], "Zn96": [2.48, 5.37, 8.27], "Zn98": [9.7, 8.69, 5.04], "Zn104": [10.28, 7.52, 8.15]}}, {"charge": "0", "unpaired_electrons": 3, "carriers": "on or beside the defect", "lowest_of_the_charges_tried_at_fermi_levels": "above 1.15 eV", "formation_energy_in_r2scan_ev": -0.77, "bonds_of_the_added_Cr": "O at 1.99, O at 2.02, O at 2.03, O at 2.08, O at 2.11, O at 2.12 Å", "atoms_with_most_spin": [{"atom": "Cr105", "spin": 2.87}], "unpaired_electrons_tried_in_either_method": [1, 3], "starts": {"HSE06": 2, "r²SCAN": 12}, "largest_force_ev_per_angstrom": 0.041, "relaxed_positions_of_atoms_that_moved_over_0.15_angstrom": {"O64": [2.35, 6.09, 6.35], "O65": [1.19, 6.93, 8.86], "O72": [1.54, 9.33, 5.6], "O76": [-0.22, 7.51, 6.62], "O87": [3.72, 8.28, 6.98], "Zn96": [2.56, 5.33, 8.23], "Zn103": [4.11, 6.77, 5.81]}}, {"charge": "−1", "unpaired_electrons": 4, "carriers": "on or beside the defect", "formation_energy_in_r2scan_ev": 2.1, "correction_included_in_hse06_ev": 0.16, "bonds_of_the_added_Cr": "O at 2.02, O at 2.02, O at 2.04, O at 2.06 Å", "atoms_with_most_spin": [{"atom": "Cr105", "spin": 3.7}], "other_minima": [{"uncorrected_energy_over_this_in_hse06_ev": 0.11, "unpaired_electrons": 4, "carriers": "some away from the defect"}, {"uncorrected_energy_over_this_in_hse06_ev": 0.11, "unpaired_electrons": 2, "carriers": "some away from the defect"}], "unpaired_electrons_tried_in_either_method": [0, 2, 4], "starts": {"HSE06": 4, "r²SCAN": 13}, "largest_force_ev_per_angstrom": 0.018, "relaxed_positions_of_atoms_that_moved_over_0.15_angstrom": {"Ga1": [3.59, 10.56, 8.94], "O30": [9.9, 9.22, 9.03], "O40": [9.52, 5.54, 10.02], "O59": [2.8, 0.93, 9.89], "O65": [0.96, 6.8, 9.14], "O66": [7.32, 8.09, 5.41], "O68": [6.0, 9.13, 7.76], "O76": [-0.21, 7.48, 6.44], "O79": [1.66, 9.84, 8.5], "O81": [5.32, 0.98, 9.12], "Zn96": [2.52, 5.28, 8.29], "Zn104": [10.34, 7.54, 8.09], "Cr105": [1.8, 7.83, 6.48]}}]}